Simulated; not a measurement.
{"formula": "Ba2TiSi2O8", "space_group": "P4bm", "property": "point defect", "of": {"defect": "Al on Si's site"}, "method": {"name": "r²SCAN supercell at one k-point, searched from several starting structures in PBEsol, relaxed in VASP, given its energies by single points in our DFT code, corrected for its size, and set against HSE06's band edges", "program": "VASP 6.6.1 for the supercells' structures, with our DFT code for their energies, our DFT code for the band edges and the permittivity, and pydefect 0.10.1 for the correction", "known_error": "Twenty-four acceptors' levels were 0.26 eV from measured ones on average, and mostly too deep; formation energies were 0.5 eV off for Schottky and Frenkel pairs, nearly all in halides, and a like calculation of neutral oxygen vacancies was 0.8 eV off. All those tests but the oxygen vacancies' had VASP's energies for the supercells, and not our DFT code's. The cells weren't relaxed again in our DFT code, which would usually change the energies only slightly. A capture's relaxation and emission peak are more sensitive to that."}, "notes": ["Charges from +1 to −1 were calculated, in a supercell of 52 atoms whose images lie 10.0 Å apart. There, at one mean-value k-point, away from Γ, VASP relaxed twelve defect structures with PBEsol, and then, with r²SCAN, the best at each charge that the defect held. A relaxation stops, often at its first step in the second functional, once it is predicted to gain under 4 meV more in the first or 8 meV in the second, and that gain is counted. One that runs out of steps may have up to 50 meV left. The size correction (after Kumagai and Oba) uses a static permittivity of 8.1 to 16.4 by axis.", "The remaining notes are on the crystal's structure and ground state.", "In a wide-gap oxide of Ti, V, Nb, Ta, Mo or W, the gap in r²SCAN is typically 0 to 15% below the measured edge of absorption, by our tests."], "caution": "Some of these results are doubtful; see the notes after them.", "values": {"host_band_gap_eV": 5.85, "stable_charges": [1, 0, -1], "transition_levels": [{"charges": "+1/0", "above_valence_band_eV": 1.16, "below_conduction_band_eV": 4.69}, {"charges": "0/-1", "above_valence_band_eV": 1.24, "below_conduction_band_eV": 4.61}], "formation_energy_with_fermi_level_at_valence_band_top_eV": {"+1": null, "0": 2.31, "-1": 3.54}, "formation_energy_with_fermi_level_in_mid_gap_eV": 0.62, "growth_for_these_energies": {"favours_the_defect": "most", "chemical_potentials_from_elements_at_0_K_eV": {"Al": -6.78, "Si": -7.33}, "in_equilibrium_with": ["O₂ gas at 1000 K and 1 bar", "solid BaSiO₃ from the Materials Project", "solid BaTiO₃ from the Materials Project", "solid BaAl₂Si₂O₈ from the Materials Project"]}, "unpaired_electrons": {"+1": null, "0": 1, "-1": 0}, "capture_of_a_carrier": {"charge_before": 0, "captures": "electron", "zero_phonon_line_eV": 4.61, "relaxation_energy_eV": 1.73, "mean_phonon_energy_meV": 49, "huang_rhys_factor": null, "classical_barrier_to_nonradiative_capture_eV": 1.2, "emission_peak_if_radiative_eV": 2.88, "emission_width_at_300_K_eV": 0.8}}, "structure": {"cell": {"a": 8.552, "c": 5.214}, "sites": [["Ba", "4c", 0.1731, 0.6731, 0], ["Ti", "2a", 0, 0, 0.4596], ["Si", "4c", 0.3719, 0.8719, 0.4831], ["O", "2a", 0, 0, 0.7833], ["O", "2b", 0.5, 0, 0.3673], ["O", "4c", 0.3736, 0.8736, 0.7884], ["O", "8d", 0.0772, 0.2073, 0.3518]], "relaxed_in": "r²SCAN", "starting_structure": "a measured one from the Crystallography Open Database"}, "ground_state": {"method": "r²SCAN", "program": "our DFT code", "energy_above_hull_meV_per_atom": 0, "magnetic_order": "none"}, "notes_on_the_results": {"notes": ["Aligned by the mean electrostatic potential, HSE06's valence-band top lies 0.80 eV below r²SCAN's, and its conduction-band bottom 0.70 eV above r²SCAN's, whose gap is 4.36 eV with the supercell's settings. Unless it is said below, a deep level stays put while those edges move, so its depth changes by that edge's shift.", "The formation energies and levels are from single points in our DFT code with r²SCAN, at the same k-point, on the structures that VASP relaxed: the perfect cell's and the defect's at charges of +1, 0 and −1. The elements' energies are our DFT code's too, as the chemical potentials are. The structures, the spins, the orbitals that decide which states count and the relaxation that follows a capture are VASP's. So are r²SCAN's own gap and band edges above, and the energy by which the perfect crystal traps a carrier, which therefore compares only roughly with the energies here.", "At a charge of −1, it has 4 O at 1.71 to 1.76 Å, where Si had 4 O at 1.59 to 1.66 Å. At a charge of 0, with one unpaired electron and 81% of the atoms' spin on two O, it has 4 O at 1.74 Å, where Si had 4 O at 1.59 to 1.66 Å, and one O atom has moved 1.1 Å off its site. At a charge of +1, it has 4 O at 1.68 to 1.79 Å, where Si had 4 O at 1.59 to 1.66 Å, and one O atom has moved 1.3 Å off its site, and two O have formed a bond of 1.57 Å.", "At a charge of 0 the defect can capture an electron from the conduction-band bottom, which frees 4.61 eV. The atoms then move, by 10.6 amu^½ Å in mass-weighted distance, and give 1.73 eV to phonons, so the emission peaks at 2.88 eV. Of that relaxation, 0.50 eV is the correction for the cell's size, mostly for the ions' polarisation beyond it. The motion and its forces are only those within the cell. By the forces that set off that motion, the phonons' mean energy is 49 meV, and so the Huang–Rhys factor is 35. That makes the band 0.69 eV wide at half its height in the cold, and 0.80 eV at 300 K. The two states' parabolas cross 1.2 eV up, which is the classical barrier to capture without light. Any error in HSE06's gap passes into these energies. Stiff modes rule the phonons' mean energy, and far softer ones the atoms' motion, so that Huang–Rhys factor can't be trusted. The electron is taken from its band's edge, though by this method it first traps itself in this crystal, by 1.14 eV, which would lower the zero-phonon line by as much. In our tests in GaN, this method's emission peaks were 0.15 to 0.9 eV too low.", "O₂ is taken as no richer than at 1000 K and 1 bar, and all else is at 0 K. With the Fermi level less than 2.30 eV below the conduction-band bottom its energy is below zero, so it would form until it had pushed the Fermi level back.", "The charge 0 is stable by only 0.04 eV, which is within this method's error, so it may not be stable at all. This Al has no valence electron left to give once the defect's charge is −1, so at +1 the further holes are on the host's atoms. Only the nearest neighbours are listed, so longer bonds may be left out. In such a compound of Ti, HSE06's gap may be too wide as well as too narrow, and the levels' depths err with it. The edges' error also passes into the formation energies of charged states, and of those with a shallow or localised carrier.", "With two or more holes, this defect may have a lower structure than the search found, since two O atoms can then bond, and not every pair was tried. So the values that this is likeliest to change aren't given, and the others are for the structures that were found."]}, "run_times": {"this_property": ["Our DFT code, r²SCAN single point (26 atoms, 24 k-points): 9 s on 4 vCPUs (Intel Xeon 6975P-C).", "Our DFT code, HSE06 single point with band energies (26 atoms, 16 k-points, bands at 5 k-points): 2.0 min on 16 vCPUs (AMD EPYC).", "Our DFT code, r²SCAN single point with band energies (26 atoms, 54 k-points, bands at 4 k-points): 25 s on 4 vCPUs (Intel Xeon 6975P-C).", "Our DFT code, r²SCAN DFPT Γ-point phonons, permittivity and Born charges with their ground state (26 atoms, 24 k-points, further k-points of its own for the field's response): 98 s on 16 vCPUs (AMD EPYC).", "pydefect, finite-size charge corrections, 13 runs: 1 to 3 s each on 4 vCPUs (AMD EPYC), summing to 28 s.", "Our DFT code, r²SCAN single point, 4 runs (52 atoms, 1 k-point): from 15 s to 54 s (spin-polarised) on 4 vCPUs (Intel Xeon), summing to 1.9 min.", "Its runs, timed or not, include those on the perfect crystal, and any on an element, but not those behind its hull of competing phases."]}}